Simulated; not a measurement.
{"formula": "Cs3TlBr6", "space_group": "P2_1/c", "property": "electric field gradients and quadrupole couplings", "method": {"name": "r²SCAN+rVV10", "program": "dft", "known_error": "In our tests on 74 crystals, 83 quadrupole couplings of various elements lay typically 10% from the measured ones, and within 25% four times in five, though small ones can be far off."}, "notes": ["The gradients are for atoms at rest. Vzz is the tensor's principal value of largest size. A coupling is the size of eQVzz/h, for the isotope's tabulated quadrupole moment Q (Stone, IAEA, INDC(NDS)-0833, 2021). A site's number counts its element's sites in the structure's order.", "Spin–orbit coupling is left out, which can move the gradients at and beside Tl. In our tests it moved some heavy elements' by next to nothing, and Bi's in Bi₂Se₃ by over half.", "We haven't compared a gradient at Tl with measurement, so the known error doesn't cover it.", "The remaining notes are on the crystal's structure and ground state.", "The gap of a halide in r²SCAN+rVV10 is typically 25 to 35% too narrow, by our tests."], "values": {"sites": {"Cs1": {"Vzz_1e21_V_per_m2": 3.65, "asymmetry": 0.69, "isotope": "133Cs", "quadrupole_coupling_size_MHz": 0.302, "highest_NQR_line_MHz": 0.062}, "Cs2": {"Vzz_1e21_V_per_m2": -4.19, "asymmetry": 0.58, "isotope": "133Cs", "quadrupole_coupling_size_MHz": 0.348, "highest_NQR_line_MHz": 0.072}, "Tl": {"Vzz_1e21_V_per_m2": 4.16, "asymmetry": 0.32}, "Br1": {"Vzz_1e21_V_per_m2": 29.5, "asymmetry": 0.07, "Vzz_axis": "towards a neighbouring Tl", "isotope": "79Br", "quadrupole_coupling_size_MHz": 220, "highest_NQR_line_MHz": 110}, "Br2": {"Vzz_1e21_V_per_m2": 26.8, "asymmetry": 0.16, "Vzz_axis": "towards a neighbouring Tl", "isotope": "79Br", "quadrupole_coupling_size_MHz": 200, "highest_NQR_line_MHz": 101}, "Br3": {"Vzz_1e21_V_per_m2": 28.6, "asymmetry": 0.09, "Vzz_axis": "towards a neighbouring Tl", "isotope": "79Br", "quadrupole_coupling_size_MHz": 214, "highest_NQR_line_MHz": 107}}}, "structure": {"cell": {"a": 7.778, "b": 8.939, "c": 14.192, "beta": 122.95}, "sites": [["Cs", "2a", 0, 0, 0], ["Cs", "4e", 0.2146, 0.0901, 0.7573], ["Tl", "2d", 0.5, 0, 0.5], ["Br", "4e", 0.1561, 0.1515, 0.4574], ["Br", "4e", 0.2991, 0.7248, 0.4457], ["Br", "4e", 0.3798, 0.0308, 0.2795]], "relaxed_in": "r²SCAN+rVV10", "starting_structure": "a calculated one from the Alexandria database"}, "ground_state": {"method": "r²SCAN+rVV10", "program": "dft", "energy_above_hull_meV_per_atom": 44, "magnetic_order": "none"}, "notes_on_the_results": {"notes": ["By Löwdin's projections, Br1's p orbital along the axis of Vzz holds 1.61 electrons, and the two across it 1.87 each on average; Br2's p orbital along the axis of Vzz holds 1.62 electrons, and the two across it 1.88 each on average; Br3's p orbital along the axis of Vzz holds 1.61 electrons, and the two across it 1.87 each on average. These counts move charge from anions to cations, so they compare only between sites with like neighbours, and to about 0.03 electron. In our tests such counts followed large changes of a gradient, but not always those of about 10%.", "The remaining notes are on the crystal's structure and ground state.", "Another structure of this formula, one built by analogy with a form of Cs₃LaBr₆, in space group P2_1/c too but with its atoms arranged differently, lies 43 meV per atom below the crystal."]}, "run_times": {"this_property": ["r²SCAN+rVV10 single point with electric field gradients (20 atoms, 60 k-points): 10 s on 16 vCPUs (AMD EPYC).", "r²SCAN+rVV10 single point (20 atoms, 60 k-points): 28 s on 16 vCPUs (Intel Xeon).", "Together these used 10 vCPU-minutes."]}}